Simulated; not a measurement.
{"material": "amorphous SiO₂/largely crystalline HfO₂ with an oxide layer of 75% P and 25% Zr", "family": "dipole layers between amorphous silica and largely crystalline hafnia", "design": {"dopant": "Zr", "codopant": "P", "share": 75}, "added_cations_1e14_per_cm2": {"P": 5.44, "Zr": 1.81}, "method": "Learned potentials made this structure. NEP89 quenched the two films, and PET-MAD relaxed them, and then, with every mass set to 25 u, melted the middle of the stack at 5000 K, held it at 3200 K for 4.5 ps, cooled it to 1400 K in 9 ps and then to 100 K, and relaxed it. r²SCAN at 500 eV (PAW, Γ point, dipole correction) then relaxed it for up to 12 steps, towards 0.12 eV/Å. Atoms tagged 0 stayed where the potentials put them, and those tagged 2 moved as one body. The undoped stacks' and crystalline oxides' values were calculated beforehand in the DFT code, with the same PAW files. A threshold shift is the vacuum step of a blank, which is the same stack with a layer of HfO₂, less this stack's. In trials with P alone, no chain of bonds joined the silica to the hafnia in 3 of 16 cells. The shift of such a cell is that of two separate faces with the oxide between them, and not of a bonded gate stack.", "check_against_measurements": "This method missed its check: for six elements, differences between mean shifts were 0.32 V off, where 0.25 was allowed and predicting no change gives 0.44. That supports a large change's direction, and not its size. The other quantities are unchecked. No measured shift was compared for P. No measured shift was compared for Zr.", "limits": "There is no silicon channel, gate metal or fixed charge, and the layer was put at the interface by hand. The potentials have no explicit long-range electrostatics. PET-MAD's energies favour large dipoles more than r²SCAN's do, so it probably exaggerates differences between layers. The slab's free faces can set its gap. The melt's height is fixed by an assumed volume for each oxide, which the added thickness mostly repeats.", "note": "This is one small glass. Its step scatters from glass to glass by 0.6 to 1.2 V, depending on the layer, so only the mean of many is a prediction. A state's shares are as the DFT code divides it among the atoms, and another division would give other shares.", "zero_of_the_shifts": "The blank only adds HfO₂ to HfO₂, which should shift nothing, yet its vacuum step lies 0.26 ± 0.05 V from that of the stack with no layer, for an unknown cause. So the zero of these shifts is unsure by about that much, and those from the blank were mostly more negative than the measured ones.", "threshold_shift_of_all_cells_V": {"mean": -0.471, "standard_error": 0.108, "cells": 128, "mean_from_the_stack_with_no_layer": -0.206}, "r2SCAN": {"vacuum_step_hafnia_less_silica_eV": -1.683, "slab_gap_eV": 3.851, "highest_filled_state_shares": {"Si": 0.0, "O": 0.94, "Hf": 0.01, "Zr": 0.0, "P": 0.05}, "lowest_empty_state_shares": {"Si": 0.0, "O": 0.38, "Hf": 0.62, "Zr": 0.0, "P": 0.0}, "threshold_shift_V": 0.139, "largest_force_left_eV_per_angstrom": 0.08, "dopants": {"P": {"effective_coordination_number": 3.86, "oxygen_bond_angstrom": 1.538, "share_of_its_oxygens_on_Si": 0.05, "share_of_its_oxygens_on_Hf": 0.64}, "Zr": {"effective_coordination_number": 4.65, "oxygen_bond_angstrom": 2.041, "share_of_its_oxygens_on_Si": 0.12, "share_of_its_oxygens_on_Hf": 0.38}}, "Si_O_Si_bridges": 47, "oxygens_on_one_Si": 2, "O_O_bonds": 0}, "structure_from_the_learned_potentials": {"cell_angstrom": [10.5, 10.5, 30.0], "elements": "Si O Si Si Si O O O O Si O O Si O O O O O Si O O Si O O Si Si O Si O Si O O O O Si O O Si O Si O O O Si Si O Si Si Si O Si O O O Si O O O O O O O O Si O O O O O Si O O Hf O Hf O O O O O O Hf O O O Hf Hf O Hf O O Hf Hf Hf O O Hf O Hf O O Hf Hf Hf O Hf O O O Hf O O Hf Hf Hf O O O O O O Hf O O Hf O O O O O O O O O O Hf O O Hf Hf O O O O O O O Zr O P O O Zr O P O O P O O O P P O O O O P O O O", "tags": "000010011100010000011100110110011101101110000110110000111001101111001000221212122212212122222111211121122122221122122121122111222221111112111111111111111111111111111111111", "positions_angstrom": [[8.664, 9.329, 6.194], [10.185, 8.838, 6.133], [7.684, 6.596, 6.047], [7.259, 2.282, 8.473], [7.839, 8.838, 11.617], [2.057, 10.131, 6.115], [5.978, 1.662, 7.679], [2.427, 5.815, 11.102], [4.432, 7.344, 11.84], [2.769, 2.37, 9.068], [9.453, 3.037, 5.2], [3.985, 9.291, 7.59], [4.941, 5.082, 6.22], [10.02, 10.054, 9.559], [10.035, 4.465, 7.449], [1.264, 8.725, 8.179], [8.048, 9.364, 7.714], [1.68, 3.224, 8.246], [7.469, 8.053, 8.514], [3.655, 9.72, 12.516], [3.564, 7.307, 9.36], [2.071, 9.802, 12.179], [6.226, 5.941, 5.704], [8.746, 0.332, 5.584], [5.229, 4.324, 9.13], [3.858, 6.398, 10.681], [8.416, 2.32, 7.358], [9.114, 0.636, 10.37], [4.167, 3.127, 9.231], [5.539, 1.998, 6.133], [4.389, 0.881, 5.863], [0.202, 6.212, 12.381], [0.398, 7.555, 10.237], [7.869, 1.329, 9.616], [3.386, 0.126, 6.904], [2.183, 2.192, 10.569], [0.382, 4.972, 9.871], [2.026, 5.938, 6.068], [8.451, 10.335, 11.596], [4.824, 8.913, 11.741], [6.735, 3.693, 9.09], [6.88, 1.986, 5.211], [7.811, 8.13, 5.446], [4.512, 8.522, 8.891], [0.859, 4.606, 8.363], [10.108, 1.785, 10.897], [1.024, 1.961, 11.652], [1.22, 8.806, 6.557], [0.856, 6.141, 10.898], [4.991, 5.282, 10.402], [9.922, 4.499, 5.82], [8.8, 5.603, 5.425], [1.813, 5.718, 7.668], [5.887, 7.891, 8.373], [10.373, 7.647, 13.099], [9.548, 1.971, 14.168], [6.355, 8.978, 12.258], [4.932, 5.23, 7.824], [3.539, 5.602, 5.602], [1.939, 9.686, 10.541], [1.437, 0.731, 12.603], [0.9, 5.006, 5.304], [4.831, 9.439, 10.19], [0.767, 9.015, 9.65], [7.824, 8.175, 10.108], [10.249, 7.708, 14.698], [4.967, 3.49, 5.909], [1.839, 7.519, 5.815], [1.054, 8.665, 12.691], [8.409, 1.913, 5.786], [7.998, 6.759, 7.662], [3.024, 1.074, 8.148], [6.222, 5.186, 23.274], [7.333, 3.436, 22.983], [4.653, 6.899, 20.657], [10.055, 10.434, 22.786], [1.224, 6.94, 19.304], [7.664, 1.687, 24.797], [8.758, 2.017, 20.32], [4.855, 1.684, 24.749], [10.054, 3.429, 22.782], [3.557, 10.433, 24.372], [3.142, 9.849, 17.413], [2.085, 10.433, 22.98], [7.335, 10.438, 22.984], [2.079, 9.012, 19.153], [0.97, 1.683, 23.263], [0.841, 5.158, 21.213], [0.972, 8.683, 23.265], [2.413, 8.684, 24.795], [2.412, 1.686, 24.789], [8.81, 3.434, 24.37], [0.972, 5.182, 23.264], [7.019, 1.477, 19.364], [5.979, 1.38, 21.061], [8.842, 5.089, 20.959], [6.222, 8.688, 23.272], [3.283, 5.545, 19.879], [7.335, 5.461, 19.735], [6.278, 2.007, 14.744], [4.806, 10.436, 22.79], [10.197, 6.74, 20.697], [0.803, 3.835, 17.212], [8.809, 10.436, 24.372], [7.666, 5.185, 24.8], [10.173, 3.496, 20.669], [10.107, 1.684, 24.742], [4.856, 5.185, 24.748], [2.084, 6.933, 22.982], [6.219, 1.687, 23.273], [3.358, 7.463, 18.384], [5.186, 2.374, 18.508], [3.558, 6.933, 24.374], [3.555, 3.433, 24.373], [9.938, 0.219, 20.629], [10.052, 6.932, 22.782], [4.856, 8.683, 24.745], [1.19, 8.531, 17.2], [2.413, 5.183, 24.794], [8.229, 10.181, 19.685], [2.176, 2.601, 17.905], [8.812, 6.934, 24.373], [7.666, 8.69, 24.799], [1.253, 0.349, 16.274], [3.594, 1.353, 17.907], [7.602, 8.266, 17.183], [4.804, 6.934, 22.789], [10.108, 5.182, 24.739], [4.804, 3.434, 22.79], [2.085, 3.435, 22.977], [10.108, 8.679, 24.741], [0.461, 8.856, 20.829], [3.382, 8.546, 20.716], [8.53, 7.254, 19.671], [0.699, 1.714, 21.109], [7.074, 8.628, 18.998], [5.984, 5.353, 21.15], [7.334, 6.937, 22.989], [4.683, 10.258, 20.733], [6.261, 3.189, 16.939], [3.055, 0.35, 19.694], [9.856, 5.237, 16.394], [4.272, 1.478, 16.001], [5.744, 10.246, 18.97], [7.667, 9.858, 14.616], [8.826, 8.012, 12.615], [7.285, 1.462, 17.195], [8.487, 8.277, 15.444], [3.972, 2.382, 13.572], [2.086, 9.401, 16.313], [10.062, 1.98, 17.139], [2.17, 5.343, 17.561], [8.021, 1.12, 15.306], [7.951, 6.243, 15.052], [8.764, 5.01, 15.384], [4.868, 3.799, 15.599], [5.962, 6.885, 19.092], [2.52, 6.22, 18.729], [9.372, 10.215, 16.509], [10.349, 4.183, 18.864], [0.69, 3.224, 12.682], [10.482, 0.531, 17.184], [4.714, 2.423, 14.821], [5.979, 8.625, 21.081], [0.932, 3.367, 15.159], [7.192, 3.868, 18.609], [0.355, 0.072, 18.645], [10.449, 3.203, 14.039], [2.577, 9.055, 14.996], [7.868, 3.846, 15.813], [9.462, 4.458, 14.028]]}, "structure_after_r2SCAN": {"cell_angstrom": [10.5, 10.5, 30.0], "elements": "Si O Si Si Si O O O O Si O O Si O O O O O Si O O Si O O Si Si O Si O Si O O O O Si O O Si O Si O O O Si Si O Si Si Si O Si O O O Si O O O O O O O O Si O O O O O Si O O Hf O Hf O O O O O O Hf O O O Hf Hf O Hf O O Hf Hf Hf O O Hf O Hf O O Hf Hf Hf O Hf O O O Hf O O Hf Hf Hf O O O O O O Hf O O Hf O O O O O O O O O O Hf O O Hf Hf O O O O O O O Zr O P O O Zr O P O O P O O O P P O O O O P O O O", "tags": "000010011100010000011100110110011101101110000110110000111001101111001000221212122212212122222111211121122122221122122121122111222221111112111111111111111111111111111111111", "positions_angstrom": [[8.664, 9.329, 6.194], [10.185, 8.838, 6.133], [7.684, 6.596, 6.047], [7.259, 2.282, 8.473], [7.846, 8.81, 11.624], [2.057, 10.131, 6.115], [5.978, 1.662, 7.679], [2.422, 5.817, 11.1], [4.454, 7.321, 11.834], [2.77, 2.368, 9.062], [9.453, 3.037, 5.2], [3.985, 9.291, 7.59], [4.941, 5.082, 6.22], [10.013, 10.033, 9.556], [10.035, 4.465, 7.449], [1.264, 8.725, 8.179], [8.048, 9.364, 7.714], [1.68, 3.224, 8.246], [7.469, 8.053, 8.514], [3.63, 9.642, 12.558], [3.569, 7.302, 9.36], [2.056, 9.731, 12.19], [6.226, 5.941, 5.704], [8.746, 0.332, 5.584], [5.229, 4.319, 9.125], [3.859, 6.387, 10.677], [8.416, 2.32, 7.358], [9.107, 0.616, 10.368], [4.168, 3.122, 9.226], [5.539, 1.998, 6.133], [4.389, 0.881, 5.863], [0.192, 6.159, 12.38], [0.372, 7.526, 10.239], [7.869, 1.322, 9.616], [3.386, 0.126, 6.904], [2.193, 2.164, 10.567], [0.38, 4.946, 9.874], [2.026, 5.938, 6.068], [8.463, 10.304, 11.597], [4.826, 8.893, 11.756], [6.737, 3.694, 9.084], [6.88, 1.986, 5.211], [7.811, 8.13, 5.446], [4.512, 8.522, 8.891], [0.859, 4.606, 8.363], [10.117, 1.754, 10.895], [1.036, 1.904, 11.642], [1.22, 8.806, 6.557], [0.844, 6.116, 10.899], [4.985, 5.264, 10.405], [9.922, 4.499, 5.82], [8.8, 5.603, 5.425], [1.813, 5.718, 7.668], [5.887, 7.891, 8.373], [10.356, 7.577, 13.122], [9.633, 1.779, 14.205], [6.361, 8.966, 12.265], [4.932, 5.23, 7.824], [3.539, 5.602, 5.602], [1.922, 9.615, 10.562], [1.446, 0.675, 12.593], [0.9, 5.006, 5.304], [4.812, 9.43, 10.207], [0.746, 8.982, 9.648], [7.819, 8.161, 10.108], [10.228, 7.538, 14.721], [4.967, 3.49, 5.909], [1.839, 7.519, 5.815], [1.038, 8.628, 12.773], [8.409, 1.913, 5.786], [7.998, 6.759, 7.662], [3.024, 1.074, 8.148], [6.233, 4.778, 23.452], [7.345, 3.028, 23.162], [4.668, 6.51, 20.823], [10.066, 10.026, 22.964], [1.255, 6.439, 19.511], [7.675, 1.279, 24.976], [8.811, 1.595, 20.525], [4.866, 1.276, 24.928], [10.065, 3.021, 22.96], [3.569, 10.025, 24.551], [3.242, 9.254, 17.57], [2.096, 10.025, 23.159], [7.346, 10.03, 23.162], [2.141, 8.569, 19.362], [0.981, 1.275, 23.441], [0.855, 4.74, 21.394], [0.983, 8.276, 23.443], [2.424, 8.276, 24.973], [2.424, 1.278, 24.967], [8.821, 3.026, 24.549], [0.983, 4.774, 23.442], [7.086, 1.066, 19.533], [6.004, 0.985, 21.224], [8.916, 4.662, 21.032], [6.234, 8.28, 23.45], [3.306, 5.047, 20.196], [7.344, 5.088, 19.925], [6.44, 1.65, 15.124], [4.817, 10.028, 22.968], [10.217, 6.332, 20.882], [1.018, 3.35, 17.291], [8.82, 10.028, 24.55], [7.677, 4.777, 24.978], [10.249, 3.058, 20.824], [10.118, 1.276, 24.92], [4.867, 4.777, 24.926], [2.095, 6.526, 23.16], [6.23, 1.279, 23.451], [3.445, 6.956, 18.741], [5.307, 1.873, 18.535], [3.569, 6.525, 24.552], [3.567, 3.026, 24.551], [9.984, -0.185, 20.795], [10.064, 6.524, 22.96], [4.867, 8.275, 24.923], [1.266, 7.965, 17.446], [2.424, 4.775, 24.972], [8.282, 9.78, 19.844], [2.346, 2.01, 17.812], [8.823, 6.526, 24.551], [7.677, 8.282, 24.977], [1.369, -0.296, 16.356], [3.773, 0.773, 17.928], [7.588, 7.937, 17.334], [4.816, 6.526, 22.967], [10.119, 4.774, 24.917], [4.816, 3.026, 22.968], [2.096, 3.027, 23.155], [10.119, 8.271, 24.919], [0.506, 8.45, 20.981], [3.406, 8.163, 20.958], [8.557, 6.869, 19.854], [0.755, 1.282, 21.292], [7.12, 8.23, 19.161], [6.015, 4.978, 21.34], [7.345, 6.529, 23.167], [4.724, 9.87, 20.904], [6.427, 2.826, 17.095], [3.125, -0.102, 19.782], [10.045, 4.863, 16.617], [4.305, 0.723, 15.965], [5.777, 9.841, 19.124], [7.784, 9.651, 14.767], [8.832, 7.96, 12.597], [7.544, 1.152, 17.438], [8.511, 8.033, 15.602], [4.29, 1.968, 13.686], [2.186, 8.747, 16.499], [10.246, 1.485, 17.014], [2.321, 4.846, 17.83], [8.287, 0.849, 15.535], [8.1, 5.954, 15.337], [8.936, 4.728, 15.609], [4.779, 3.152, 15.967], [5.992, 6.501, 19.269], [2.57, 5.715, 19.028], [9.461, 9.744, 16.683], [10.57, 3.468, 18.97], [0.724, 3.129, 12.725], [10.637, 0.038, 17.267], [4.826, 1.863, 15.033], [6.003, 8.235, 21.259], [1.084, 3.07, 15.199], [7.232, 3.488, 18.832], [0.443, -0.309, 18.761], [10.551, 2.999, 14.11], [2.672, 8.278, 15.22], [8.02, 3.554, 15.99], [9.6, 4.275, 14.208]]}, "run_times": ["melt and quench of 2 cells with the learned potential PET-MAD, 64 runs (171 atoms): 2,041 to 5,690 s each on 4 vCPUs (AMD EPYC, Intel Xeon).", "r²SCAN relaxation, 128 runs (171 atoms): 149 to 889 s each on 16 vCPUs (AMD EPYC, Intel Xeon).", "HSE06 single point, 4 runs (171 atoms): 454 to 640 s each on 16 vCPUs (AMD EPYC, Intel Xeon)."]}